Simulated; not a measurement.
{"formula": "VCr2PtN", "space_group": "P4/mmm", "property": "Bader charges", "method": {"name": "r²SCAN, with Bader's analysis of the density", "program": "our DFT code", "known_error": "In our tests on over 100 crystals, our DFT code's and VASP's mean charges of an element differed by 0.01 e in the median, and by about 0.3 e at most, in perchlorates, where our DFT code's match a calculation with all the electrons."}, "notes": ["A Bader charge is not an oxidation state: in a salt it's usually smaller, and in an alloy it also counts how the atoms share the space.", "Our own script averages the atoms' charges, and gives any maximum of the density on a bond between two like atoms of a non-metal or metalloid to those atoms.", "Electrons between the atoms, as in an electride, count as an atom's unless the density has a maximum there.", "The values leave out spin–orbit coupling.", "The remaining notes are on the crystal's structure and ground state.", "r²SCAN can give a metal moments that are too large, or that the real one lacks, and can choose the wrong order.", "r²SCAN puts the magnetic metals Cr, Fe and Co too low in energy beside many of their compounds, so this crystal's energy above the hull may be too high."], "values": {"mean_charges_e": {"V": 1.36, "Cr": 1.07, "Pt": -1.76, "N": -1.73}, "mean_basin_volumes_Å3": {"V": 9.2, "Cr": 9.7, "Pt": 22.7, "N": 9.1}}, "structure": {"cell": {"a": 3.918, "c": 3.924}, "sites": [["V", "1a", 0, 0, 0], ["Cr", "2e", 0, 0.5, 0.5], ["Pt", "1c", 0.5, 0.5, 0], ["N", "1b", 0, 0, 0.5]], "relaxed_in": "r²SCAN", "starting_structure": "a calculated one from the Open Quantum Materials Database"}, "ground_state": {"method": "r²SCAN", "program": "our DFT code", "energy_above_hull_meV_per_atom": 81, "magnetic_order": "antiferromagnetic"}, "run_times": {"this_property": ["Our DFT code, r²SCAN single point with Bader charges (5 atoms, 1,458 k-points, spin-polarised): 1.9 min on 4 vCPUs (Intel Xeon)."]}}